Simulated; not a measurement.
{"formula": "CsCo2InCl8", "space_group": "R-3", "property": "orbital make-up of the electronic states", "method": {"name": "r²SCAN+U+rVV10 (U = 2.3 eV on Co), with Löwdin's projections of the states", "program": "our DFT code", "known_error": "In our tests on eleven compounds of Cr to Ni, VASP's U, which acts on other orbitals than our DFT code's, gave the d states 1 to 9 points more of the valence edge, in one made the lowest empty state another band's, and moved the d states' centre up by up to 0.4 eV and the anion's p down by up to 0.6 in the five where those were compared, while another choice of orbitals often changes a share by 10 to 60% of itself."}, "notes": ["Our DFT code projects the states on free atoms' orbitals, made orthogonal by Löwdin's method, and our own script averages over energy, so counts and shares are approximate.", "A shell's centre is the mean energy of the middle 80% of its filled states, over all its element's atoms, and its marks are the means around their 10% and 90% points. Its count includes its share of the bonds, so a formally empty shell has one too.", "Energies are from the valence-band top, and states are counted down to −12 eV, or −17 for Cs 5p, In 5s, In 5p and Cl 3p. A shell may have gaps between its marks, so its centre is a mean and needn't be a level. Weight in a distant band can pull a mark far out, and the centre too.", "The U lowers the filled states of the shell that it acts on and raises the empty ones, so these figures depend on its size.", "The shares of the highest filled and the lowest empty state are means over any states that are degenerate with them. Those within 0.3 eV can differ, since a flatter band nearby can outweigh that state.", "The rest of the states lies in shells that aren't named, such as most elements' outer s, or in no orbital, as between the atoms. Most metals' empty p shells aren't projected on, so their neighbours' counts and shares take in part of that weight.", "The empty d shell of Cs isn't projected on, so the other atoms' shares take in part of that weight.", "These states are calculated without spin–orbit coupling, which would split Cs 5p and In 5p.", "The remaining notes are on the crystal's structure and ground state.", "In our tests on five chlorides and bromides, the gap in r²SCAN with a U was up to 1.5 eV too narrow.", "r²SCAN+U+rVV10 can choose the wrong magnetic order, or give one to a crystal that really has none."], "caution": "The crystal's structure or ground state is in some doubt; see the notes after the results.", "structure": {"cell": {"a": 6.305, "c": 27.314}, "sites": [["Cs", "3a", 0, 0, 0], ["Co", "6c", 0, 0, 0.2452], ["In", "3b", 0, 0, 0.5], ["Cl", "6c", 0, 0, 0.3259], ["Cl", "18f", 0.017, 0.336, 0.5534]], "relaxed_in": "r²SCAN+U+rVV10 (U = 2.3 eV on Co)", "starting_structure": "a calculated one from the Alexandria database"}, "values": {"filled_shells": {"Cs 5p": {"electrons_per_atom": 6.0, "centre_eV": -6.14, "lower_mark_eV": -6.3, "upper_mark_eV": -5.7}, "Co 3d": {"electrons_per_atom": 7.2, "centre_eV": -3.04, "lower_mark_eV": -4.9, "upper_mark_eV": -0.6}, "In 5s": {"electrons_per_atom": 0.8, "centre_eV": -7.14, "lower_mark_eV": -15.2, "upper_mark_eV": -4.0}, "In 5p": {"electrons_per_atom": 1.4, "centre_eV": null, "lower_mark_eV": null, "upper_mark_eV": -2.5}, "Cl 3p": {"electrons_per_atom": 5.5, "centre_eV": -2.07, "lower_mark_eV": -4.3, "upper_mark_eV": -0.5}}, "shares_within_0.3_eV_of_the_valence_band_top_percent": {"Cl 3p": 77, "Co 3d": 21, "the rest": 2}, "shares_within_0.3_eV_of_the_conduction_band_bottom_percent": {"Co 3d": 52, "In 5s": 20, "Cl 3p": 18, "the rest": 10}, "shares_of_the_highest_filled_state_percent": {"Cl 3p": 83, "Co 3d": 16, "the rest": 1}, "shares_of_the_lowest_empty_state_percent": {"Co 3d": 39, "In 5s": 25, "Cl 3p": 17, "the rest": 18}}, "ground_state": {"method": "r²SCAN+U+rVV10", "program": "our DFT code", "energy_above_hull_meV_per_atom": 61, "magnetic_order": "antiferromagnetic", "kind_of_order_is_decided_in_this_method": false}, "notes_on_the_results": {"notes": ["Part of In 5p lies far down, among the s bands, which pull its lower mark down to −14.8 eV, and can pull its centre too, which comes out at −8.19 eV, so neither is given as a value.", "The highest energy at which Cs 5p holds most of the states is −6.00 eV, and the next band begins 0.10 eV above that.", "The remaining notes are on the crystal's structure and ground state.", "The magnetic order is undecided, since the lowest states are too close to rank with confidence.", "The gap depends on the order: in r²SCAN+U+rVV10 and on the same k-points, another state, with a net moment of 6.0 μB per formula unit, has a gap that is 0.19 eV narrower.", "The electrons with a U may settle in several states, and this is the lowest that a search found in this cell."]}, "run_times": {"this_property": ["Our DFT code, r²SCAN+U+rVV10 single point with density of states (12 atoms, 5×5×5 k-mesh, 11×11×11 k-mesh for the density of states, spin-polarised): 3.0 min on 16 vCPUs (Intel Xeon)."]}}